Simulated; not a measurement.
{"formula": "Rh3TlSnS2", "space_group": "R-3m", "property": "effective masses", "method": {"name": "r²SCAN without spin–orbit coupling or phonons, as the bare bands' conductivity masses, averaged over each edge's carriers at 300 K", "program": "The DFT code and BoltzTraP2 26.3.1", "known_error": "We have no test on the edges of a gap that may lie between d levels, whose masses depend strongly on the functional."}, "notes": ["A carrier's mass is the harmonic mean over directions.", "The distance to the next band is the least at one k-point, among the states within 0.1 eV of the edge.", "Spin–orbit coupling splits a degenerate valence top, and can make the holes' density-of-states mass lighter.", "Coordinates of k are in the reciprocal axes of the conventional cell.", "The remaining notes are on the crystal's structure and ground state.", "The ground state's two gaps alone don't show whether spin–orbit coupling has inverted the bands.", "With spin–orbit coupling a gap in r²SCAN is usually too narrow, unless the bands are inverted, so it needn't be nearer the real one than the gap without."], "caution": "Some of these results are doubtful; see the notes after them.", "structure": {"cell": {"a": 5.637, "c": 13.892}, "sites": [["Rh", "9d", 0.5, 0, 0.5], ["Tl", "3a", 0, 0, 0], ["Sn", "3b", 0, 0, 0.5], ["S", "6c", 0, 0, 0.2838]], "relaxed_in": "r²SCAN", "starting_structure": "a calculated one, made by putting other elements into a structure from the Materials Project or the Crystallography Open Database and relaxing it with the learned potential PET-OMat"}, "values": {"electron_mass_mₑ": 0.94, "electron_masses_by_direction_mₑ": {"in the ab plane": 1.1, "along c": 0.75}, "electron_density_of_states_mass_mₑ": 3.7, "effective_density_of_conduction_states_at_300_K_per_cm3": 1.8e+20, "conduction_bottom_at": "near k = (0.35, 0.35, 0)", "distance_to_the_next_conduction_band_eV": 0.44, "hole_mass_mₑ": 0.27, "hole_masses_by_direction_mₑ": {"in the ab plane": 0.22, "along c": 0.45}, "hole_density_of_states_mass_mₑ": 0.41, "effective_density_of_valence_states_at_300_K_per_cm3": 6.5e+18, "valence_top_at": "zone-boundary point k = (0, 0, 1.5)", "distance_to_the_next_valence_band_eV": 0.0}, "ground_state": {"method": "r²SCAN", "program": "dft", "energy_above_hull_meV_per_atom": 0, "magnetic_order": "none"}, "notes_on_the_results": {"notes": ["Spin–orbit coupling, which is left out, takes much of HSE06's gap, so the real masses may be far from these, and even several times lighter.", "Two bands meet at the valence top, to within 5 meV.", "HSE06 puts the conduction bottom at zone-boundary point k = (0, 0, 1.5), so the electrons' masses may differ from these.", "Spin–orbit coupling may invert these bands, which would make these masses false.", "The remaining notes are on the crystal's structure and ground state.", "In r²SCAN, a gap as narrow as this crystal's is often half the real one, or less."]}, "run_times": {"this_property": ["r²SCAN single point with band energies, 2 runs (7 atoms, 6×6×6 k-mesh): 20 s (bands at 49 k-points) and 21 s (bands at 163 k-points) on 4 vCPUs (Intel Xeon).", "r²SCAN single point with band energies, 4 runs (7 atoms, 6×6×6 k-mesh): from 4 s (bands at 274 k-points) to 19 s (bands at 320 k-points) on 16 vCPUs, summing to 43 s.", "BoltzTraP2, band interpolation and Boltzmann transport (7 atoms, 4 bands, 703 irreducible k-points): 22 s on 4 vCPUs (AMD EPYC).", "Together these used 16 vCPU-minutes."]}}